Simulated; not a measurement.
{"formula": "AuZr2S4", "space_group": "Fd-3m", "property": "band gap", "method": {"name": "HSE06, without phonons or spin–orbit coupling, but for the values that name the coupling", "program": "dft", "known_error": "In our tests HSE06 closed several narrow gaps, of up to 0.3 eV, and an optical one of 0.75 eV. A zero can also be false where the real crystal has a lower symmetry."}, "notes": ["The calculation keeps the crystal's symmetry, so it could miss a gap that needs orbitals or charges to order, or atoms to pair."], "values": {"band_gap_eV": 0.0, "band_gap_with_spin_orbit_eV": 0.0}, "structure": {"origin_choice": 2, "cell": {"a": 10.67}, "sites": [["Au", "8a", 0.125, 0.125, 0.125], ["Zr", "16d", 0.5, 0.5, 0.5], ["S", "32e", 0.2576, 0.2576, 0.2576]], "relaxed_in": "r²SCAN", "starting_structure": "a guess, made by putting other elements into another crystal's structure, and relaxing or resizing it with learned potentials"}, "ground_state": {"method": "r²SCAN", "program": "dft", "energy_above_hull_meV_per_atom": 136, "band_gap_eV": 0.0, "band_gap_with_spin_orbit_eV": 0.0, "magnetic_order": "none"}, "notes_on_the_results": {"notes": ["When HSE06 is made self-consistent with spin–orbit coupling, there is still no gap."]}, "run_times": {"this_property": ["HSE06 single point (14 atoms, 4×4×4 k-mesh): 8 s on 16 vCPUs (AMD EPYC).", "r²SCAN+SOC single point with band energies (14 atoms, 5×5×5 k-mesh, with a search for the band edges over many further k-points): 12 s on 16 vCPUs (Intel Xeon).", "HSE06+SOC single point (14 atoms, 4×4×4 k-mesh): 2.8 min on 16 vCPUs (Intel Xeon).", "Together these used 51 vCPU-minutes."]}}